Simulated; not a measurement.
{"material": "amorphous SiO₂/largely crystalline HfO₂ with an oxide layer of 75% Zr and 25% Dy", "family": "dipole layers between amorphous silica and largely crystalline hafnia", "design": {"dopant": "Dy", "codopant": "Zr", "share": 75}, "added_cations_1e14_per_cm2": {"Dy": 1.81, "Zr": 5.44}, "method": "Learned potentials made this structure. NEP89 quenched the two films, and PET-MAD relaxed them, and then, with every mass set to 25 u, melted the middle of the stack at 5000 K, held it at 3200 K for 4.5 ps, cooled it to 1400 K in 9 ps and then to 100 K, and relaxed it. r²SCAN in our DFT code at 500 eV (PAW, Γ point, dipole correction) then relaxed it for up to 12 steps, towards 0.12 eV/Å. Atoms tagged 0 stayed where the potentials put them, and those tagged 2 moved as one body. The undoped stacks' and crystalline oxides' values were calculated beforehand in our DFT code, with the same PAW files. A threshold shift is the vacuum step of a blank, which is the same stack with a layer of HfO₂, less this stack's. The learned potential is poor for open 4f shells, so it melted Y in place of Dy, and only the DFT relaxation tells the two apart. There Dy is trivalent, with its 4f electrons held in the core, so their levels are left out of the gap.", "check_against_measurements": "This method missed its check: for six elements, differences between mean shifts were 0.32 V off, where 0.25 was allowed and predicting no change gives 0.44. That supports a large change's direction, and not its size. The other quantities are unchecked. Measured with Dy alone, in other stacks: about −0.25 V from a 1 nm cap, of which an unknown share reached the interface (Van Elshocht et al., Journal of Vacuum Science and Technology B 27, 209, 2009). No measured shift was compared for Zr.", "limits": "There is no silicon channel, gate metal or fixed charge, and the layer was put at the interface by hand. The potentials have no explicit long-range electrostatics. PET-MAD's energies favour large dipoles more than r²SCAN's do, so it probably exaggerates differences between layers. The slab's free faces can set its gap. The melt's height is fixed by an assumed volume for each oxide, which the added thickness mostly repeats.", "note": "This is one small glass. Its step scatters from glass to glass by 0.6 to 1.2 V, depending on the layer, so only the mean of many is a prediction. A state's shares are as our DFT code divides it among the atoms, and another division would give other shares.", "caution": "Some of these results are doubtful; see the notes after them.", "zero_of_the_shifts": "The blank only adds HfO₂ to HfO₂, which should shift nothing, yet its vacuum step lies 0.26 ± 0.05 V from that of the stack with no layer, for an unknown cause. So the zero of these shifts is unsure by about that much, and those from the blank were mostly more negative than the measured ones. This layer's mean shift is negative from the blank and positive from the stack with no layer, so the calculation doesn't show which way it moves a threshold.", "threshold_shift_of_all_cells_V": {"mean": -0.199, "standard_error": 0.063, "cells": 128, "mean_from_the_stack_with_no_layer": 0.065}, "r2SCAN": {"vacuum_step_hafnia_less_silica_eV": -1.615, "slab_gap_eV": 4.18, "highest_filled_state_shares": {"O": 0.95, "Si": 0.02, "Hf": 0.02, "Zr": 0.01, "Dy": 0.01}, "lowest_empty_state_shares": {"O": 0.37, "Si": 0.0, "Hf": 0.3, "Zr": 0.31, "Dy": 0.01}, "threshold_shift_V": 0.589, "largest_force_left_eV_per_angstrom": 0.157, "dopants": {"Dy": {"effective_coordination_number": 4.85, "oxygen_bond_angstrom": 2.228, "share_of_its_oxygens_on_Si": 0.64, "share_of_its_oxygens_on_Hf": 0.09}, "Zr": {"effective_coordination_number": 5.42, "oxygen_bond_angstrom": 2.091, "share_of_its_oxygens_on_Si": 0.34, "share_of_its_oxygens_on_Hf": 0.52}}, "Si_O_Si_bridges": 41, "oxygens_on_one_Si": 14, "O_O_bonds": 0}, "structure_from_the_learned_potentials": {"cell_angstrom": [10.5, 10.5, 29.0], "elements": "O Si O Si O O O O O O Si O Si O O O O Si O Si O O O Si O O Si O O O O Si Si Si O O Si O Si O O O O O O O Si Si Si O Si O Si Si O Si O O O O Si O Si Si O O O O O O Si O O Hf O O O O O O O Hf O O Hf O O Hf Hf Hf Hf O O O O O Hf O O O O O Hf O Hf Hf Hf O Hf O Hf Hf O O O Hf O Hf Hf O O O O Hf O O O O O O Hf O O Hf O O Hf O O Hf Hf O O O O Zr O O Dy O O O Zr O Zr O O O Zr Zr O O Dy O O Zr O", "tags": "10001100010110110101101110011001111100011100111000100111100001000000010011211212221112221112221121211221212112211211211221221222211222112112221111111111111111111111111", "positions_angstrom": [[1.31, 3.116, 10.272], [8.499, 0.38, 6.348], [6.005, 5.307, 7.941], [9.253, 5.872, 6.883], [7.254, 9.91, 12.208], [6.917, 3.714, 9.91], [2.183, 1.842, 8.129], [8.112, 10.235, 7.792], [0.698, 2.908, 6.209], [6.108, 8.844, 9.042], [9.8, 2.844, 7.056], [9.898, 5.857, 10.446], [0.994, 1.851, 9.254], [5.594, 0.103, 7.322], [2.689, 5.434, 11.046], [6.58, 0.754, 9.858], [1.512, 9.627, 7.798], [5.219, 7.969, 10.077], [10.091, 1.973, 8.392], [9.277, 7.244, 9.757], [4.402, 4.29, 9.656], [7.318, 10.379, 5.336], [5.041, 0.969, 12.125], [4.117, 5.749, 10.321], [4.73, 8.931, 11.273], [7.854, 5.862, 6.051], [1.434, 7.113, 6.034], [1.647, 9.528, 12.004], [2.426, 8.756, 9.766], [1.994, 0.681, 5.769], [9.397, 4.352, 7.422], [2.78, 6.354, 16.748], [1.111, 9.422, 10.474], [1.835, 4.094, 11.454], [9.271, 6.687, 12.966], [3.606, 8.403, 13.927], [5.011, 2.874, 6.134], [5.503, 6.865, 5.833], [4.252, 7.87, 5.841], [7.906, 7.502, 10.506], [3.531, 3.208, 15.186], [0.869, 0.499, 10.101], [9.069, 6.907, 8.147], [4.816, 9.271, 5.125], [10.34, 8.48, 10.086], [6.01, 7.337, 14.178], [7.037, 3.546, 11.517], [2.5, 8.381, 8.19], [2.096, 2.129, 6.525], [8.59, 2.023, 6.326], [4.681, 7.714, 14.943], [5.71, 4.23, 5.552], [5.738, 3.947, 8.817], [9.623, 5.483, 11.999], [8.351, 4.347, 12.196], [6.58, 0.662, 11.528], [0.524, 4.619, 12.377], [1.685, 7.072, 7.654], [0.053, 6.23, 5.916], [9.991, 10.393, 6.042], [1.025, 9.971, 6.268], [5.467, 6.495, 10.999], [6.66, 10.376, 8.504], [6.28, 5.552, 6.34], [3.852, 8.416, 7.308], [5.303, 1.534, 5.251], [3.381, 3.003, 6.099], [5.571, 2.79, 7.678], [1.128, 8.597, 5.439], [2.674, 3.358, 12.637], [5.718, 0.02, 5.699], [2.946, 6.941, 5.348], [1.184, 0.06, 16.532], [6.613, 1.374, 16.46], [6.413, 9.208, 22.055], [6.379, 5.058, 18.356], [4.801, 8.732, 16.192], [6.41, 3.962, 22.056], [4.732, 0.835, 16.543], [8.163, 3.635, 23.867], [8.162, 8.887, 23.868], [4.66, 5.076, 22.35], [4.604, 7.743, 19.566], [1.167, 0.396, 20.037], [9.684, 1.168, 19.775], [9.911, 9.21, 22.052], [1.169, 1.193, 23.815], [8.161, 10.324, 22.342], [10.052, 1.291, 16.457], [3.129, 1.191, 19.716], [8.108, 3.849, 18.433], [9.914, 1.235, 21.861], [4.663, 1.193, 23.814], [2.909, 3.963, 22.057], [3.119, 2.458, 18.132], [8.054, 3.022, 16.417], [4.663, 10.323, 22.343], [1.093, 2.547, 15.931], [1.16, 3.633, 23.875], [8.332, 7.783, 19.576], [1.226, 7.974, 19.927], [6.412, 6.486, 21.865], [2.911, 7.739, 23.446], [6.509, 7.857, 17.965], [2.911, 2.486, 23.442], [4.616, 3.894, 18.671], [9.912, 2.489, 23.443], [5.707, 3.851, 12.375], [1.174, 9.272, 18.339], [1.157, 8.886, 23.869], [1.162, 5.074, 22.349], [9.981, 6.568, 19.654], [6.547, 10.426, 18.183], [2.914, 1.24, 21.854], [8.094, 0.055, 20.282], [2.84, 6.617, 19.731], [4.657, 3.633, 23.87], [6.519, 6.678, 19.619], [4.888, 9.192, 18.075], [9.915, 3.958, 22.056], [8.155, 1.196, 23.812], [1.177, 5.394, 20.169], [1.168, 6.446, 23.818], [1.16, 10.326, 22.341], [4.753, 10.495, 20.169], [2.916, 6.489, 21.862], [2.91, 9.214, 22.06], [9.911, 6.485, 21.865], [8.164, 6.445, 23.82], [8.246, 5.28, 20.166], [6.421, 1.268, 19.804], [6.41, 1.236, 21.856], [4.663, 8.883, 23.868], [6.413, 7.737, 23.447], [9.856, 2.395, 18.187], [3.035, 10.171, 18.349], [9.912, 7.742, 23.444], [4.516, 5.246, 20.209], [8.505, 7.706, 15.979], [6.41, 2.488, 23.44], [8.164, 5.075, 22.347], [4.662, 6.443, 23.824], [8.247, 0.155, 16.317], [8.078, 2.555, 19.968], [3.316, 0.855, 14.096], [8.296, 3.183, 14.368], [6.251, 2.571, 18.119], [9.632, 4.677, 14.922], [1.48, 4.076, 14.571], [9.822, 10.24, 18.304], [7.47, 2.022, 11.916], [9.53, 1.8, 14.481], [9.805, 6.282, 16.182], [10.298, 7.747, 17.786], [4.509, 2.545, 13.517], [6.34, 2.257, 14.608], [4.703, 2.54, 20.142], [9.447, 5.336, 17.913], [3.503, 9.83, 12.642], [8.266, 8.851, 17.614], [1.403, 5.92, 15.964], [3.208, 5.332, 17.969], [7.368, 7.81, 12.574], [2.55, 7.675, 17.684], [3.912, 6.391, 15.61], [2.856, 1.393, 16.129], [4.035, 7.033, 9.293]]}, "structure_after_r2SCAN": {"cell_angstrom": [10.5, 10.5, 29.0], "elements": "O Si O Si O O O O O O Si O Si O O O O Si O Si O O O Si O O Si O O O O Si Si Si O O Si O Si O O O O O O O Si Si Si O Si O Si Si O Si O O O O Si O Si Si O O O O O O Si O O Hf O O O O O O O Hf O O Hf O O Hf Hf Hf Hf O O O O O Hf O O O O O Hf O Hf Hf Hf O Hf O Hf Hf O O O Hf O Hf Hf O O O O Hf O O O O O O Hf O O Hf O O Hf O O Hf Hf O O O O Zr O O Dy O O O Zr O Zr O O O Zr Zr O O Dy O O Zr O", "tags": "10001100010110110101101110011001111100011100111000100111100001000000010011211212221112221112221121211221212112211211211221221222211222112112221111111111111111111111111", "positions_angstrom": [[1.313, 3.172, 10.125], [8.499, 0.38, 6.348], [6.005, 5.307, 7.941], [9.253, 5.872, 6.883], [7.34, 9.989, 12.282], [6.961, 3.706, 9.833], [2.183, 1.842, 8.129], [8.112, 10.235, 7.792], [0.698, 2.908, 6.209], [6.239, 8.78, 8.979], [9.8, 2.844, 7.056], [10.0, 5.915, 10.453], [0.991, 1.855, 9.22], [5.594, 0.103, 7.322], [2.704, 5.457, 10.973], [6.655, 0.744, 9.844], [1.512, 9.627, 7.798], [5.339, 7.888, 9.999], [10.091, 1.973, 8.392], [9.274, 7.252, 9.769], [4.369, 4.255, 9.604], [7.318, 10.379, 5.336], [5.077, 0.929, 11.926], [4.118, 5.752, 10.212], [4.86, 8.908, 11.132], [7.854, 5.862, 6.051], [1.434, 7.113, 6.034], [1.472, 9.459, 11.984], [2.404, 8.797, 9.782], [1.994, 0.681, 5.769], [9.397, 4.352, 7.422], [2.832, 5.972, 16.174], [1.035, 9.441, 10.43], [1.912, 4.072, 11.306], [9.603, 6.494, 13.134], [3.512, 8.076, 13.471], [5.011, 2.874, 6.134], [5.503, 6.865, 5.833], [4.252, 7.87, 5.841], [8.013, 7.472, 10.727], [3.57, 2.872, 14.984], [0.878, 0.535, 10.109], [9.069, 6.907, 8.147], [4.816, 9.271, 5.125], [10.278, 8.544, 9.961], [6.022, 7.13, 13.647], [7.068, 3.599, 11.427], [2.5, 8.381, 8.19], [2.096, 2.129, 6.525], [8.59, 2.023, 6.326], [4.658, 7.387, 14.404], [5.71, 4.23, 5.552], [5.738, 3.947, 8.817], [9.75, 5.4, 11.964], [8.416, 4.358, 12.054], [6.636, 0.652, 11.489], [0.601, 4.475, 12.249], [1.685, 7.072, 7.654], [0.053, 6.23, 5.916], [9.991, 10.393, 6.042], [1.025, 9.971, 6.268], [5.532, 6.382, 10.796], [6.66, 10.376, 8.504], [6.28, 5.552, 6.34], [3.852, 8.416, 7.308], [5.303, 1.534, 5.251], [3.381, 3.003, 6.099], [5.571, 2.79, 7.678], [1.128, 8.597, 5.439], [2.762, 3.225, 12.396], [5.718, 0.02, 5.699], [2.946, 6.941, 5.348], [1.182, -0.446, 15.932], [6.684, 0.914, 15.937], [6.481, 8.795, 21.456], [6.451, 4.658, 17.751], [4.794, 8.378, 15.666], [6.478, 3.548, 21.457], [4.813, 0.386, 16.185], [8.231, 3.222, 23.268], [8.231, 8.473, 23.269], [4.729, 4.662, 21.751], [4.632, 7.356, 18.99], [1.227, -0.046, 19.466], [9.757, 0.775, 19.21], [9.979, 8.796, 21.452], [1.237, 0.78, 23.216], [8.229, 9.911, 21.743], [10.07, 0.872, 15.938], [3.187, 0.79, 19.158], [8.22, 3.454, 17.839], [9.983, 0.821, 21.262], [4.731, 0.78, 23.215], [2.977, 3.549, 21.458], [3.132, 2.086, 17.648], [8.263, 2.409, 15.934], [4.731, 9.91, 21.744], [1.16, 2.055, 15.616], [1.228, 3.22, 23.276], [8.383, 7.355, 18.979], [1.23, 7.536, 19.292], [6.48, 6.072, 21.266], [2.979, 7.326, 22.847], [6.531, 7.469, 17.39], [2.979, 2.073, 22.843], [4.686, 3.486, 18.076], [9.98, 2.075, 22.844], [5.742, 3.837, 12.282], [1.192, 8.872, 17.722], [1.225, 8.473, 23.27], [1.23, 4.66, 21.75], [10.017, 6.138, 18.998], [6.701, 10.002, 17.642], [2.982, 0.826, 21.255], [8.165, -0.344, 19.706], [2.878, 6.215, 19.135], [4.726, 3.22, 23.271], [6.55, 6.261, 19.008], [4.952, 8.852, 17.535], [9.983, 3.545, 21.457], [8.223, 0.783, 23.213], [1.231, 4.971, 19.562], [1.236, 6.032, 23.219], [1.228, 9.912, 21.742], [4.816, 10.089, 19.54], [2.984, 6.076, 21.263], [2.978, 8.8, 21.461], [9.979, 6.072, 21.266], [8.232, 6.032, 23.221], [8.334, 4.853, 19.561], [6.508, 0.892, 19.222], [6.478, 0.822, 21.257], [4.731, 8.47, 23.269], [6.481, 7.324, 22.848], [9.988, 2.031, 17.694], [3.039, 9.833, 17.71], [9.98, 7.328, 22.845], [4.6, 4.844, 19.604], [8.422, 7.427, 15.3], [6.478, 2.075, 22.841], [8.232, 4.662, 21.748], [4.73, 6.029, 23.225], [8.279, -0.327, 15.646], [8.14, 2.16, 19.391], [3.347, 0.603, 13.788], [8.413, 2.736, 13.883], [6.337, 2.19, 17.538], [9.674, 4.21, 14.544], [1.48, 3.612, 14.296], [9.842, 9.886, 17.704], [7.548, 2.06, 11.838], [9.731, 1.417, 13.929], [9.833, 6.032, 15.424], [10.284, 7.402, 17.1], [4.55, 2.417, 13.293], [6.375, 1.973, 14.251], [4.788, 2.139, 19.56], [9.442, 5.014, 17.234], [3.435, 9.636, 12.343], [8.291, 8.464, 17.045], [1.437, 5.548, 15.431], [3.279, 4.95, 17.385], [7.782, 7.957, 12.876], [2.576, 7.287, 17.103], [3.967, 6.016, 15.035], [2.882, 0.894, 15.788], [4.002, 7.073, 9.243]]}, "notes_on_the_results": {"known_limit": "Where our DFT code holds a lanthanide's 4f shell in the core, it uses pslibrary's PAW files with an added f projector. That projector was set by agreement with VASP, so a repeat in VASP isn't wholly independent. "}, "run_times": ["melt and quench of 2 cells with the learned potential PET-MAD, 64 runs (167 atoms): 2,020 to 5,222 s each on 4 vCPUs (AMD EPYC, Intel Xeon).", "r²SCAN relaxation in our DFT code, 128 runs (167 atoms): 122 to 805 s each on 16 vCPUs (AMD EPYC, Intel Xeon).", "HSE06 single point in our DFT code, 4 runs (167 atoms): 458 to 646 s each on 16 vCPUs (AMD EPYC)."]}